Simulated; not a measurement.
{"formula": "BaNiAgP", "space_group": "P4/nmm", "property": "optical response and colour of a metal", "method": {"name": "r²SCAN", "program": "dft", "known_error": "In our tests on 21 metals, its reflectance near 633 nm missed the measured one by 4 percentage points in the median, but by 19 to 28 in copper, TiN and AuAl₂, and in an earlier test by 38 in VN."}, "notes": ["The spectrum is that of independent particles, without local fields or spin–orbit coupling. The free electrons' damping isn't calculated, but taken as 0.1 eV. The transitions between bands are smeared by 0.1 eV, and their lifetimes, which would smooth peaks and dips, are left out.", "A reflectance is a flat surface's at normal incidence, and the colour is that of its mirror reflection in daylight. They and ε are means over polarisations. The film is free-standing and has that mean ε, and the sunlight is AM1.5G. The sphere is far smaller than the wavelength, and a value for a range is a mean over photon energy.", "r²SCAN puts the filled d bands of Ag too high, so any transitions from them begin too low, in a true metal by some tenths of an eV.", "The lowest plasmon is taken as the first energy at which ε₁ rises through zero with an ε₂ under 2, or under 5 if that zero is sharp. The strongest peak of energy loss can lie far higher. Over 8 eV ε₁ often grazes zero, so the plasmon can be many eV wide, and another zero could have counted. Its energy hasn't been tested against measurement."], "values": {"unscreened_plasma_energy_of_free_electrons_eV": 4.2, "least_unscreened_plasma_energy_over_polarisations_eV": 1.69, "polarisation_of_plasmon_and_onset": "across c", "lowest_plasmon_eV": 10.6, "interband_onset_eV": null, "reflectance_percent": {"450 nm": 42, "550 nm": 45, "633 nm": 44, "650 nm": 46}, "permittivity_at_633_nm": {"ε1": -1.2, "ε2": 8.8}, "interband_ε2": {"0.5 eV": 48, "0.75 eV": 28, "1 eV": 16, "1.25 eV": 11, "1.5 eV": 10, "2 eV": 8.5, "3 eV": 5.4, "5 eV": 4.8}, "plasmonic_quality_−ε1/ε2_at_633_nm": 0.14, "colour_CIELAB": {"L*": 73, "a*": -4, "b*": 3, "C*": 5}, "sunlight_absorbed_by_an_opaque_piece_percent": 45, "daylight_through_a_10_nm_film_percent": 43, "width_of_hyperbolic_range_eV": 0.0, "absorption_of_a_small_sphere_in_water_um2_per_um3": {"400 to 700 nm": 29, "700 to 1350 nm": 8.3}, "mean_interband_ε2_from_800_to_2500_nm": 20}, "structure": {"origin_choice": 2, "cell": {"a": 3.912, "c": 11.598}, "sites": [["Ba", "2c", 0.25, 0.25, 0.2428], ["Ni", "2a", 0.75, 0.25, 0], ["Ag", "2b", 0.75, 0.25, 0.5], ["P", "2c", 0.25, 0.25, 0.9034]], "relaxed_in": "r²SCAN", "starting_structure": "a calculated one from the Alexandria database"}, "ground_state": {"method": "r²SCAN", "program": "dft", "energy_above_hull_meV_per_atom": 126, "magnetic_order": "none"}, "notes_on_the_results": {"notes": ["The free electrons' plasma energy is 4.20 eV (5.0 across c and 1.7 along c). The plasmon is given for light polarised across c, where the crystal conducts best. That polarisation's ε₁ first rises through zero at 3.57 eV, but with an ε₂ of 3.4 that is too damped to count as a plasmon. With such a loss a zero counts only if its width is under a fifth of its energy, and this one's width is 0.80 eV. The lowest zero that is sharp, or has little loss, is the plasmon at 10.60 eV.", "Up to 8 eV, the mean ε₂ of the transitions between bands has a local peak of 6.1 at 4.6 eV. For light polarised across c, the ε₂ of the transitions between bands is already over 1 at 0.3 eV, the lowest energy that is looked at, so no onset is given. A clear window, in which it stays under 1 just above the plasmon, is looked for only where the plasmon lies under 5 eV.", "At 633 nm, by axis, ε is −3.7 + 9.4i across c and 3.7 + 7.5i along c. Depending on the polarisation, it reflects 51% across c and 31% along c, a contrast of 20 points.", "Between 0.5 and 5 eV, a small sphere of it in water absorbs with its most prominent peak at 3.36 eV, where its cross-section for each volume is 55 μm² per μm³ and ε is −1.7 + 4.0i for the polarisation that absorbs most. The sphere's plasmon needs ε₁ near −3.5 and a small ε₂.", "From 0.67 eV to 3.57 eV, ε₁ is negative for one polarisation and positive for another, and that is the widest of several such stretches. But to count as hyperbolic it has to be larger in size than ε₂ in both, and no such range is 0.05 eV wide. Within that stretch it comes nearest at 0.92 eV, where ε is −38 + 24i across c and 8.9 + 12i along c."]}, "run_times": {"this_property": ["r²SCAN single point with independent-particle optics (8 atoms, 324 k-points, 162-point k-mesh for the optics, 125 bands, k·p interpolation between the k-points): 56 s on 4 vCPUs (AMD EPYC)."]}}